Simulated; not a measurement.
{"material": "amorphous SiO₂/largely crystalline HfO₂ with an oxide layer of 75% In and 25% Ti", "family": "dipole layers between amorphous silica and largely crystalline hafnia", "design": {"dopant": "In", "codopant": "Ti", "share": 25}, "added_cations_1e14_per_cm2": {"In": 5.44, "Ti": 1.81}, "method": "Learned potentials made this structure. NEP89 quenched the two films, and PET-MAD relaxed them, and then, with every mass set to 25 u, melted the middle of the stack at 5000 K, held it at 3200 K for 4.5 ps, cooled it to 1400 K in 9 ps and then to 100 K, and relaxed it. r²SCAN at 500 eV (PAW, Γ point, dipole correction) then relaxed it for up to 12 steps, towards 0.12 eV/Å. Atoms tagged 0 stayed where the potentials put them, and those tagged 2 moved as one body. The undoped stacks' and crystalline oxides' values were calculated beforehand in the DFT code, with the same PAW files. A threshold shift is the vacuum step of a blank, which is the same stack with a layer of HfO₂, less this stack's.", "check_against_measurements": "This method missed its check: for six elements, differences between mean shifts were 0.32 V off, where 0.25 was allowed and predicting no change gives 0.44. That supports a large change's direction, and not its size. The other quantities are unchecked. No measured shift was compared for In. Measured with Ti alone, in other stacks: about +0.25 V for 1 nm of its oxide (Maeng et al., Applied Physics Letters 96, 082905, 2010).", "limits": "There is no silicon channel, gate metal or fixed charge, and the layer was put at the interface by hand. The potentials have no explicit long-range electrostatics. PET-MAD's energies favour large dipoles more than r²SCAN's do, so it probably exaggerates differences between layers. The slab's free faces can set its gap. The melt's height is fixed by an assumed volume for each oxide, which the added thickness mostly repeats.", "note": "This is one small glass. Its step scatters from glass to glass by 0.6 to 1.2 V, depending on the layer, so only the mean of many is a prediction. A state's shares are as the DFT code divides it among the atoms, and another division would give other shares.", "zero_of_the_shifts": "The blank only adds HfO₂ to HfO₂, which should shift nothing, yet its vacuum step lies 0.26 ± 0.05 V from that of the stack with no layer, for an unknown cause. So the zero of these shifts is unsure by about that much, and those from the blank were mostly more negative than the measured ones. This layer's mean shift is negative from the blank and positive from the stack with no layer, so the calculation doesn't show which way it moves a threshold.", "threshold_shift_of_all_cells_V": {"mean": -0.043, "standard_error": 0.065, "cells": 127, "mean_from_the_stack_with_no_layer": 0.22}, "r2SCAN": {"vacuum_step_hafnia_less_silica_eV": -1.519, "slab_gap_eV": 3.351, "highest_filled_state_shares": {"O": 0.96, "Si": 0.0, "Hf": 0.04, "In": 0.0, "Ti": 0.0}, "lowest_empty_state_shares": {"O": 0.54, "Si": 0.02, "Hf": 0.07, "In": 0.33, "Ti": 0.04}, "threshold_shift_V": -0.099, "largest_force_left_eV_per_angstrom": 0.106, "dopants": {"In": {"effective_coordination_number": 4.58, "oxygen_bond_angstrom": 2.125, "share_of_its_oxygens_on_Si": 0.38, "share_of_its_oxygens_on_Hf": 0.62}, "Ti": {"effective_coordination_number": 4.32, "oxygen_bond_angstrom": 1.881, "share_of_its_oxygens_on_Si": 0.3, "share_of_its_oxygens_on_Hf": 0.8}}, "Si_O_Si_bridges": 42, "oxygens_on_one_Si": 12, "O_O_bonds": 0}, "structure_from_the_learned_potentials": {"cell_angstrom": [10.5, 10.5, 29.0], "elements": "O O O O Si O Si O O O O O Si O O Si Si Si O Si Si O O O Si O Si O O Si O O O Si O O O O O Si Si O O Si O O O O O Si Si O O O O O O Si Si O Si O O O Si Si O O Si O O Si O O Hf Hf O O O O O O O O O Hf Hf O Hf O Hf Hf Hf Hf O O Hf O Hf O O O O O O O O Hf Hf O Hf Hf Hf O O O Hf O O O O O O Hf O Hf O O O O O O Hf Hf O O O Hf O O O O Hf Hf O In Ti O Ti O O O In In O In In O O O O O In O O", "tags": "101100001101111010111001000011101101111100010001011101000000111001010010112112121122211212111222212212111212222211222221211211111212212111122212111111111111111111111", "positions_angstrom": [[3.725, 7.464, 10.525], [8.443, 6.073, 7.814], [6.898, 5.676, 12.032], [5.936, 0.57, 12.187], [9.724, 2.888, 8.295], [2.887, 0.908, 7.999], [4.263, 3.494, 6.967], [10.034, 6.24, 5.804], [0.74, 9.338, 10.089], [9.808, 9.018, 12.379], [4.219, 4.968, 6.3], [9.536, 6.334, 10.444], [3.357, 1.848, 9.252], [7.358, 8.901, 12.359], [10.437, 5.423, 20.076], [7.697, 0.242, 5.825], [4.427, 0.539, 11.701], [8.454, 5.959, 6.18], [8.284, 0.912, 11.605], [1.955, 1.861, 11.853], [3.978, 7.218, 14.678], [3.634, 6.554, 8.162], [2.22, 6.694, 5.998], [1.019, 0.529, 12.091], [1.938, 1.7, 6.913], [7.77, 4.581, 5.59], [6.352, 8.117, 6.084], [4.83, 7.526, 5.94], [7.44, 4.886, 9.59], [7.136, 10.215, 11.479], [4.918, 5.137, 10.259], [3.028, 2.708, 6.211], [8.911, 8.761, 8.951], [8.861, 5.497, 9.224], [8.655, 2.882, 7.108], [8.94, 2.107, 9.485], [3.785, 5.857, 15.539], [2.911, 8.303, 15.448], [2.117, 2.199, 10.267], [8.207, 2.406, 10.918], [7.491, 9.409, 8.468], [9.236, 10.458, 5.381], [0.541, 7.594, 7.899], [0.681, 9.462, 11.706], [6.641, 9.567, 5.352], [3.904, 3.24, 8.56], [10.012, 4.357, 8.93], [6.842, 9.894, 9.891], [6.643, 8.289, 7.667], [3.61, 6.032, 9.756], [6.407, 4.741, 10.826], [3.956, 9.537, 12.012], [7.672, 0.173, 7.459], [1.732, 8.345, 12.181], [0.144, 10.117, 7.666], [0.609, 8.67, 5.497], [5.844, 3.1, 6.796], [0.024, 8.908, 8.747], [0.727, 7.261, 6.298], [7.322, 1.73, 5.272], [1.76, 9.55, 15.726], [1.245, 3.144, 12.551], [2.23, 5.325, 10.207], [1.306, 0.767, 5.741], [0.179, 10.134, 6.036], [3.301, 8.079, 11.929], [0.671, 2.4, 7.714], [6.709, 3.089, 11.049], [3.73, 6.478, 6.565], [7.495, 7.1, 5.538], [4.383, 0.965, 10.125], [7.357, 3.101, 6.179], [3.404, 3.684, 17.556], [9.449, 3.708, 18.113], [7.529, 7.12, 23.299], [0.484, 3.457, 19.394], [0.428, 9.023, 15.065], [8.677, 1.871, 23.727], [4.813, 0.625, 17.227], [9.003, 3.622, 21.914], [2.431, 8.566, 19.989], [10.194, 9.129, 20.03], [3.426, 5.367, 23.725], [1.029, 3.618, 21.721], [0.99, 8.87, 23.68], [1.43, 9.97, 19.317], [7.626, 4.508, 17.46], [8.678, 8.869, 23.727], [4.246, 3.879, 19.392], [6.278, 3.623, 21.715], [1.933, 6.545, 19.851], [3.126, 1.781, 16.845], [6.151, 7.225, 19.48], [7.529, 3.621, 23.301], [3.432, 8.874, 23.724], [6.236, 8.872, 23.669], [4.868, 8.873, 22.194], [1.098, 2.397, 17.591], [10.12, 8.871, 22.205], [3.432, 1.871, 23.723], [6.037, 7.612, 17.573], [3.748, 3.621, 21.906], [0.717, 7.09, 18.357], [2.231, 0.563, 15.509], [3.173, 6.595, 18.192], [3.753, 7.121, 21.914], [7.871, 8.485, 19.446], [4.868, 1.873, 22.194], [7.532, 0.119, 23.301], [0.988, 1.872, 23.682], [10.12, 1.872, 22.206], [2.282, 3.619, 23.304], [4.88, 0.238, 19.265], [2.293, 4.494, 19.666], [9.001, 7.124, 21.909], [6.232, 5.372, 23.671], [2.282, 7.121, 23.305], [6.279, 7.119, 21.713], [1.031, 7.124, 21.72], [4.864, 5.624, 20.1], [3.752, 0.124, 21.907], [7.554, 5.712, 19.137], [6.854, 0.491, 18.844], [2.287, 0.12, 23.306], [9.744, 3.845, 15.287], [6.984, 7.391, 15.863], [7.56, 9.474, 15.74], [10.159, 1.713, 20.081], [4.804, 2.054, 20.082], [0.984, 5.375, 23.673], [8.551, 7.323, 14.399], [8.674, 5.374, 23.724], [4.866, 5.37, 22.196], [8.638, 10.44, 19.572], [6.236, 1.874, 23.668], [5.064, 8.896, 20.042], [2.887, 0.803, 18.796], [9.923, 5.851, 15.041], [4.406, 2.817, 15.507], [9.005, 0.121, 21.915], [1.03, 0.12, 21.725], [6.28, 0.12, 21.714], [9.753, 2.116, 16.701], [10.116, 5.374, 22.2], [9.416, 0.423, 17.817], [8.442, 7.067, 12.22], [4.732, 4.372, 16.269], [1.685, 9.221, 17.355], [2.046, 7.18, 16.992], [10.2, 5.709, 13.051], [6.477, 5.239, 15.885], [8.717, 6.266, 16.806], [6.843, 0.623, 16.698], [0.576, 4.952, 11.312], [9.568, 1.151, 14.82], [9.248, 6.942, 18.989], [9.091, 9.558, 14.278], [9.234, 3.385, 11.734], [7.709, 2.484, 16.685], [3.625, 7.041, 13.125], [5.448, 7.804, 14.75], [5.741, 4.032, 17.992], [9.912, 2.713, 13.531], [3.423, 1.56, 12.47], [1.121, 6.082, 15.914]]}, "structure_after_r2SCAN": {"cell_angstrom": [10.5, 10.5, 29.0], "elements": "O O O O Si O Si O O O O O Si O O Si Si Si O Si Si O O O Si O Si O O Si O O O Si O O O O O Si Si O O Si O O O O O Si Si O O O O O O Si Si O Si O O O Si Si O O Si O O Si O O Hf Hf O O O O O O O O O Hf Hf O Hf O Hf Hf Hf Hf O O Hf O Hf O O O O O O O O Hf Hf O Hf Hf Hf O O O Hf O O O O O O Hf O Hf O O O O O O Hf Hf O O O Hf O O O O Hf Hf O In Ti O Ti O O O In In O In In O O O O O In O O", "tags": "101100001101111010111001000011101101111100010001011101000000111001010010112112121122211212111222212212111212222211222221211211111212212111122212111111111111111111111", "positions_angstrom": [[3.825, 7.46, 10.47], [8.443, 6.073, 7.814], [6.955, 5.668, 12.031], [6.014, 0.582, 12.176], [9.724, 2.888, 8.295], [2.887, 0.908, 7.999], [4.263, 3.494, 6.967], [10.034, 6.24, 5.804], [0.812, 9.295, 10.059], [9.927, 8.959, 12.333], [4.219, 4.968, 6.3], [9.566, 6.349, 10.416], [3.388, 1.838, 9.24], [7.458, 8.896, 12.326], [10.816, 5.373, 19.97], [7.697, 0.242, 5.825], [4.516, 0.544, 11.663], [8.454, 5.959, 6.18], [8.357, 0.919, 11.618], [2.029, 1.815, 11.846], [4.253, 7.197, 14.579], [3.634, 6.554, 8.162], [2.22, 6.694, 5.998], [1.129, 0.464, 12.074], [1.938, 1.7, 6.913], [7.77, 4.581, 5.59], [6.352, 8.117, 6.084], [4.83, 7.526, 5.94], [7.477, 4.856, 9.594], [7.211, 10.215, 11.477], [4.969, 5.12, 10.247], [3.028, 2.708, 6.211], [8.915, 8.766, 8.961], [8.874, 5.507, 9.22], [8.655, 2.882, 7.108], [8.958, 2.094, 9.481], [4.069, 5.852, 15.465], [3.189, 8.286, 15.332], [2.156, 2.164, 10.262], [8.244, 2.406, 10.916], [7.491, 9.409, 8.468], [9.236, 10.458, 5.381], [0.541, 7.594, 7.899], [0.803, 9.403, 11.674], [6.641, 9.567, 5.352], [3.904, 3.24, 8.56], [10.012, 4.357, 8.93], [6.869, 9.92, 9.892], [6.643, 8.289, 7.667], [3.667, 6.018, 9.738], [6.449, 4.73, 10.834], [4.065, 9.535, 11.953], [7.672, 0.173, 7.459], [1.868, 8.301, 12.149], [0.144, 10.117, 7.666], [0.609, 8.67, 5.497], [5.844, 3.1, 6.796], [0.024, 8.908, 8.747], [0.727, 7.261, 6.298], [7.322, 1.73, 5.272], [2.031, 9.509, 15.633], [1.304, 3.086, 12.536], [2.296, 5.311, 10.201], [1.306, 0.767, 5.741], [0.179, 10.134, 6.036], [3.437, 8.067, 11.881], [0.671, 2.4, 7.714], [6.749, 3.08, 11.065], [3.73, 6.478, 6.565], [7.495, 7.1, 5.538], [4.453, 0.983, 10.091], [7.357, 3.101, 6.179], [3.736, 3.631, 17.474], [9.798, 3.664, 18.025], [7.96, 7.062, 23.191], [0.853, 3.413, 19.278], [0.692, 8.981, 14.988], [9.108, 1.812, 23.618], [5.105, 0.569, 17.137], [9.434, 3.564, 21.806], [2.79, 8.549, 19.851], [10.547, 9.073, 19.935], [3.857, 5.309, 23.616], [1.46, 3.56, 21.613], [1.421, 8.812, 23.571], [1.75, 9.947, 19.215], [7.946, 4.434, 17.352], [9.109, 8.81, 23.619], [4.609, 3.811, 19.306], [6.708, 3.564, 21.606], [2.323, 6.51, 19.717], [3.433, 1.737, 16.744], [6.511, 7.155, 19.379], [7.96, 3.562, 23.192], [3.863, 8.816, 23.615], [6.667, 8.814, 23.56], [5.299, 8.814, 22.085], [1.433, 2.358, 17.469], [10.551, 8.813, 22.096], [3.862, 1.813, 23.614], [6.313, 7.56, 17.495], [4.179, 3.562, 21.798], [1.075, 7.018, 18.241], [2.518, 0.518, 15.419], [3.526, 6.579, 18.06], [4.184, 7.063, 21.806], [8.244, 8.39, 19.322], [5.299, 1.814, 22.085], [7.963, 0.061, 23.192], [1.418, 1.814, 23.573], [10.551, 1.813, 22.098], [2.713, 3.561, 23.195], [5.176, 0.159, 19.174], [2.668, 4.455, 19.554], [9.432, 7.066, 21.8], [6.663, 5.313, 23.563], [2.713, 7.062, 23.196], [6.71, 7.061, 21.604], [1.462, 7.065, 21.612], [5.223, 5.564, 19.988], [4.183, 0.065, 21.798], [7.892, 5.625, 19.033], [7.158, 0.353, 18.744], [2.718, 0.062, 23.197], [9.93, 3.821, 15.231], [7.241, 7.335, 15.787], [7.84, 9.403, 15.708], [10.592, 1.662, 19.978], [5.192, 1.98, 19.974], [1.415, 5.317, 23.564], [8.783, 7.282, 14.333], [9.105, 5.315, 23.615], [5.296, 5.312, 22.087], [8.948, 10.335, 19.502], [6.667, 1.815, 23.559], [5.45, 8.827, 19.957], [3.203, 0.778, 18.702], [10.191, 5.819, 14.954], [4.706, 2.787, 15.404], [9.436, 0.062, 21.806], [1.461, 0.061, 21.616], [6.71, 0.062, 21.606], [10.062, 2.048, 16.65], [10.547, 5.316, 22.091], [9.75, 0.37, 17.773], [8.516, 7.054, 12.195], [5.017, 4.336, 16.183], [1.982, 9.17, 17.254], [2.368, 7.124, 16.855], [10.348, 5.681, 12.975], [6.776, 5.188, 15.799], [9.019, 6.225, 16.713], [7.129, 0.566, 16.629], [0.623, 4.9, 11.237], [9.781, 1.101, 14.778], [9.604, 6.829, 18.852], [9.34, 9.518, 14.246], [9.282, 3.394, 11.708], [8.02, 2.406, 16.676], [3.842, 7.024, 13.045], [5.725, 7.774, 14.655], [6.062, 3.982, 17.887], [9.971, 2.674, 13.478], [3.509, 1.55, 12.445], [1.418, 6.04, 15.771]]}, "run_times": ["melt and quench of 2 cells with the learned potential PET-MAD, 64 runs (165 atoms): 2,012 to 5,506 s each on 4 vCPUs (AMD EPYC, Intel Xeon).", "r²SCAN relaxation, 127 runs (165 atoms): 102 to 1,129 s each on 16 vCPUs (AMD EPYC, Intel Xeon).", "HSE06 single point, 4 runs (165 atoms): 474 to 1,427 s each on 16 vCPUs (AMD EPYC, Intel Xeon)."]}